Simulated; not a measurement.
{"formula": "Mg2Pb", "space_group": "Fm-3m", "property": "relaxed structure and ground state", "method": {"name": "r²SCAN0", "program": "dft", "in_general": "The crystal is relaxed with density functional theory in a plane-wave PAW code, using r²SCAN0, a hybrid of r²SCAN with a quarter of exact exchange, with spin. DFT starts from a learned potential's guess (PET-MAD or PET-OMat) where that lies near the starting structure, and from the starting structure too where the guess goes far. A few collinear magnetic orders are tried wherever a moment survives, and the relaxation keeps the starting symmetry unless such an order lowers it. All this is at 0 K, for perfectly ordered crystals, without zero-point energy, spin–orbit coupling, a Hubbard U or long-range dispersion forces. Here r²SCAN relaxes each crystal first and searches its magnetic orders. r²SCAN0 then relaxes it again on a coarser k-mesh, and its energy is corrected to the usual mesh by the change that r²SCAN shows between the two. In HSE06, where we tested it, that leaves an error of about 2 meV per atom in an insulator, and up to 20 in a metal. Where both functionals give a crystal no moments and a gap of over 0.15 eV, and r²SCAN shows that the coarser mesh displaces its structure, that is corrected in the same way.", "caveats": ["Spin–orbit coupling, which is left out, may narrow or close this gap. In our tests on 186 insulators with lead, pooled over methods from PBE and r²SCAN to hybrids and G₀W₀, it took 0.3 eV off the gap in the median, and up to 1.4."]}, "structure": {"cell": {"a": 6.792}, "sites": [["Mg", "8c", 0.25, 0.25, 0.25], ["Pb", "4a", 0, 0, 0]], "relaxed_in": "r²SCAN0", "starting_structure": "a measured one from the Crystallography Open Database", "before_relaxation": {"space_group": "Fm-3m", "cell": {"a": 6.815}, "sites": [["Mg", "8c", 0.25, 0.25, 0.25], ["Pb", "4a", 0, 0, 0]]}}, "values": {"volume_Å3_per_atom": 26.11, "density_g_per_cm3": 5.42, "formation_energy_eV_per_atom": -0.269, "band_gap_eV": 1.05, "least_direct_gap_eV": 1.58, "magnetic_order": "none"}, "measured": ["Measured at an unlisted temperature: a = 6.815 Å (Fässler and Kronseder, Zeitschrift für Kristallographie - New Crystal Structures 214, 438, 1999; COD 8101623). The relaxed volume is 1.0% smaller."], "notes_on_the_results": {"notes": ["Relaxed Mg₂Pb: space group Fm-3m, 3 atoms in the primitive cell, 26.11 Å³ per atom, 5.42 g/cm³", "Neighbours: Mg has 4 Pb at 2.94 Å and 6 Mg at 3.40 Å. Pb has 8 Mg at 2.94 Å [cube].", "Formation energy: −0.269 eV per atom, from hcp Mg (space group P6_3/mmc) and fcc Pb (space group Fm-3m).", "Magnetism: no moments.", "r²SCAN had relaxed the crystal to 26.53 Å³ per atom.", "Band gap (r²SCAN0): 1.05 eV, indirect, from Γ to X. The least direct gap is 1.58 eV, at Γ. Spin–orbit coupling, which is left out, may narrow or close this gap. In our tests on 186 insulators with lead, pooled over methods from PBE and r²SCAN to hybrids and G₀W₀, it took 0.3 eV off the gap in the median, and up to 1.4. On this structure r²SCAN's gap is 0.26 eV, and its least direct gap is 0.75 eV."]}, "run_times": {"this_calculation": ["r²SCAN single point, 6 runs (3 atoms): from 1 s (8×8×8 k-mesh) to 9 s (5×5×5 k-mesh, spin-polarised) on 4 vCPUs (Intel Xeon), summing to 28 s.", "r²SCAN relaxation (3 atoms, 6×6×6 k-mesh, 3 steps): 11 s on 4 vCPUs (Intel Xeon).", "r²SCAN0 relaxation (3 atoms, 5×5×5 k-mesh, 4 steps): 43 s on 16 vCPUs (Intel Xeon).", "r²SCAN single point with band energies, 4 runs (3 atoms, 7×7×7 k-mesh): from 2 s (bands at 68 k-points) to 7 s (bands at 11 k-points) on 4 vCPUs (Intel Xeon), summing to 13 s.", "r²SCAN0 single point (3 atoms, 6×6×6 k-mesh): 7 s on 16 vCPUs (Intel Xeon).", "r²SCAN0 single point with band energies (3 atoms, 6×6×6 k-mesh, bands at 3 k-points): 28 s on 16 vCPUs (Intel Xeon).", "Together these used 24 vCPU-minutes."]}}